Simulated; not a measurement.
{"formula": "LaGd3O4Br4", "space_group": "Amm2", "property": "Bader charges", "method": {"name": "r²SCAN+rVV10, with Bader's analysis of the density", "program": "our DFT code", "known_error": "In our tests on over 100 crystals, our DFT code's and VASP's mean charges of an element differed by 0.01 e in the median, and by about 0.3 e at most, in perchlorates, where our DFT code's match a calculation with all the electrons."}, "notes": ["A Bader charge is not an oxidation state: in a salt it's usually smaller, and in an alloy it also counts how the atoms share the space.", "Our own script averages the atoms' charges, and gives any maximum of the density on a bond between two like atoms of a non-metal or metalloid to those atoms.", "The remaining notes are on the crystal's structure and ground state.", "The gap in r²SCAN+rVV10 is typically 20 to 30% too narrow, by our tests.", "r²SCAN+rVV10 can choose the wrong magnetic order, or give one to a crystal that really has none."], "caution": "The crystal's structure or ground state is in some doubt; see the notes after the results.", "values": {"mean_charges_e": {"La": 2.09, "Gd": 2.11, "O": -1.35, "Br": -0.75}, "mean_basin_volumes_Å3": {"La": 19.1, "Gd": 15.7, "O": 12.3, "Br": 32.7}}, "structure": {"cell": {"a": 3.943, "b": 7.895, "c": 15.816}, "sites": [["La", "2a", 0, 0, 0], ["Gd", "2a", 0, 0, 0.4882], ["Gd", "4e", 0.5, 0.2488, 0.846], ["O", "2b", 0.5, 0, 0.416], ["O", "2b", 0.5, 0, 0.919], ["O", "4d", 0, 0.2468, 0.4174], ["Br", "2a", 0, 0, 0.2432], ["Br", "2a", 0, 0, 0.7488], ["Br", "4e", 0.5, 0.2356, 0.5927]], "relaxed_in": "r²SCAN+rVV10", "starting_structure": "a calculated one from the Materials Project"}, "ground_state": {"method": "r²SCAN+rVV10", "program": "our DFT code", "energy_above_hull_meV_per_atom": 8, "magnetic_order": "antiferromagnetic", "kind_of_order_is_decided_in_this_method": false}, "notes_on_the_results": {"notes": ["The remaining notes are on the crystal's structure and ground state.", "The magnetic order is undecided, since the lowest states are too close to rank with confidence.", "The gap depends on the order: in r²SCAN+rVV10 and on the same k-points, another state, with a net moment of 7.0 μB per formula unit, has a gap that is 0.07 eV narrower."]}, "run_times": {"this_property": ["Our DFT code, r²SCAN+rVV10 single point with Bader charges (24 atoms, 120 k-points, spin-polarised): 6.6 min on 16 vCPUs (Intel Xeon)."]}}